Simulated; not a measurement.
{"title": "InCl leaving (*As)₂(*AsCl)InCl, on bare InAs(110) (after 1 Cl₂)", "sort": "desorption of a product", "process": "chemical etching, by neutral molecules or atoms in a vacuum, with no ions, light or solvent", "equation": "(*As)₂(*AsCl)InCl → the surface without it + InCl(g)", "notation": "A star marks an atom that is bound to the rest of the solid, a dot a dangling bond, and (g) one molecule or atom in the gas.", "surface": "bare InAs(110). The surface had already been through *In + *As + Cl₂(g) → *In–Cl + *As–Cl. Each earlier step gave the lowest such product that a search found, whatever its barrier.", "series": [{"series": "A surface atom desorbs with its end groups (the earlier steps: 1 × Cl₂ on one cation; what leaves with it: Cl)", "what_changes": "the surface and its site", "here": "bare InAs(110); In"}, {"series": "A surface atom desorbs with its end groups (the surface: bare InAs(110); the earlier steps: 1 × X₂ on one In; what leaves with it: X; the atom: In)", "what_changes": "the halogen X", "here": "Cl"}], "method": {"slab": "The slab was cut from the bulk crystal, with 5 atomic layers and a bare, relaxed back. The lowest 2 are held. For this record DFT relaxed all but the 24 held atoms of the slab's 62 (In₃₀As₃₀Cl₂), in a periodic cell of 12.90 by 12.16 Å at 90° (1.57 nm²) that is 25 Å high.", "dft": "Plane-wave PAW DFT, with a cutoff of 510 eV (around which the plane waves fade out), a 2×2 mesh of k-points shifted from Γ by 0.5 and 0.5 of a step, Gaussian smearing of 0.01 eV and a dipole correction. Each gas is one molecule in a box, at the same cutoff. Structures were converged on r²SCAN+rVV10's own forces, to 0.03 eV/Å unless a doubt says otherwise, by our optimiser, in which a learned potential only chooses the next point. Each energy is then a single point with a search for lower electronic states, magnetic ones included. The values in HSE06-D3(BJ), rev-vdW-DF2 and RPBE are such single points on r²SCAN+rVV10's structures, and not those methods' own minima or saddles. RPBE has no dispersion term, so can put a state that dispersion binds, as it does a large adsorbed molecule, far too high.", "search": "Paths were searched with the potential PET-MAD (PET-MAD-S 1.6, learned from r²SCAN without spin), with D3(BJ) added. From 1 choice of reacting atoms it relaxed 95 poses with the bonds half made, tried to climb from 3 of them to saddles, and drove the bonds from 10 other starts, and found 11 paths, repeats included. 2 of the lowest paths were then tried in DFT. The record gives the lowest, preferring those without side reactions. Each saddle has a negative curvature in DFT, and was followed down on both sides. A lower path, or another reaction altogether, may exist. Beside those counts, a second search from 21 new starts, with another learned potential, offered DFT one further path. The lowest product was also sought by a second search, from new starts.", "zero_point_terms": "They are harmonic, from the vibrations of 13 atoms at and around the reacting bonds, with all the others held."}, "known_errors": ["This sort of step hasn't been checked against measurements. Where 17 saddles from the same search were set against experiments, mostly for small molecules on silicon and metals, r²SCAN+rVV10's energy from the gas was off by 0.38 eV on average (70% of their mean size), and too low in 16.", "In a random 44 steps with a whole barrier, a harder search from another seed moved that by a mean 0.04 eV (3%), and lowered no highest saddle by over 0.05 eV, but in two it found only a barrier 0.3 or 0.5 eV (5 or 48%) higher. Of eight with a partial or stray path, it lowered one by 1.05 eV (75% of those barriers' mean). Of 11 with no barrier, it gave a saddle in one. ", "Energies are electronic ones, extrapolated to no smearing, with no zero-point, thermal or entropy terms and no spin–orbit coupling. They hold for this slab and coverage, and the slab's size wasn't varied for this case.", "A surface that earlier steps prepared may not be in its lowest form. "], "doubts": ["Some of these results are doubtful; see the notes after them."], "reacting_bonds": {"mechanism_searched": "The reacting In atom and its Cl are drawn away from every atom that holds them. They may rest on others before they desorb.", "site_and_mechanism": "directly", "bonds_to_break": ["In49–As43", "In49–As55", "In49–As59"]}, "outcome": "Three saddles were found on the path. The step's largest rise is from the surface before the step to the products apart. The group first moves to another site (In49–In53 and In49–As60 formed), so the saddles are those of that move, and not of its leaving.", "values": [{"quantity": "barrier, for a move to another site", "definition": "The energy of saddle 2 less that of the surface before the step. It's the path's largest rise from a minimum to a later saddle.", "eV": {"r²SCAN+rVV10": 2.03, "HSE06-D3(BJ)": 2.29, "rev-vdW-DF2": 1.57, "RPBE": 1.92}, "agreement": "The slab's 3 methods with dispersion span 0.72 eV, or 35% of r²SCAN+rVV10's value.", "zero_point_term_to_add_eV": {"r²SCAN+rVV10": -0.04}}, {"quantity": "reverse barrier, for a move to another site", "definition": "The energy of saddle 2 less that of the path's end. It's the largest such rise on the way back from the path's end.", "eV": {"r²SCAN+rVV10": 0.54, "HSE06-D3(BJ)": 0.64, "rev-vdW-DF2": 0.53, "RPBE": 1.01}, "agreement": "The slab's 3 methods with dispersion span 0.11 eV, or 20% of r²SCAN+rVV10's value.", "zero_point_term_to_add_eV": {"r²SCAN+rVV10": -0.01}}, {"quantity": "largest rise", "definition": "Each method's own largest rise from one state to a later one, between the reactants and the products, among the states that it calculated. In r²SCAN+rVV10 it's from the surface before the step to the products apart.", "eV": {"r²SCAN+rVV10": 2.52, "HSE06-D3(BJ)": 2.78, "rev-vdW-DF2": 1.78, "RPBE": 1.92}, "agreement": "The slab's 3 methods with dispersion span 1.00 eV, or 40% of r²SCAN+rVV10's value.", "zero_point_term_to_add_eV": {"r²SCAN+rVV10": -0.04}}, {"quantity": "reaction energy", "definition": "The energy of the products apart less that of the surface before the step. It's negative where the step releases energy. The surface after is the lowest of 2 relaxed forms.", "eV": {"r²SCAN+rVV10": 2.52, "HSE06-D3(BJ)": 2.78, "rev-vdW-DF2": 1.78, "RPBE": 1.16}, "agreement": "The slab's 3 methods with dispersion agree on the sign, and span 1.00 eV, or 40% of r²SCAN+rVV10's value. RPBE, without dispersion, has the same sign as r²SCAN+rVV10.", "zero_point_term_to_add_eV": {"r²SCAN+rVV10": -0.04}}, {"quantity": "reaction energy before anything leaves, for a move to another site", "definition": "The energy of the path's end less that of the surface before the step.", "eV": {"r²SCAN+rVV10": 1.49, "HSE06-D3(BJ)": 1.64, "rev-vdW-DF2": 1.04, "RPBE": 0.91}, "agreement": "The slab's 3 methods with dispersion agree on the sign, and span 0.60 eV, or 40% of r²SCAN+rVV10's value. RPBE, without dispersion, has the same sign as r²SCAN+rVV10.", "zero_point_term_to_add_eV": {"r²SCAN+rVV10": -0.02}}, {"quantity": "desorption energy of what leaves", "definition": "The energy of the products apart less that of the path's end. It includes the surface's relaxation afterwards, and no barrier to it was searched for.", "eV": {"r²SCAN+rVV10": 1.03, "HSE06-D3(BJ)": 1.14, "rev-vdW-DF2": 0.75, "RPBE": 0.25}, "agreement": "The slab's 3 methods with dispersion agree on the sign, and span 0.39 eV, or 38% of r²SCAN+rVV10's value. RPBE, without dispersion, has the same sign as r²SCAN+rVV10.", "zero_point_term_to_add_eV": {"r²SCAN+rVV10": -0.02}}], "notes": ["Where two minima follow each other on the path, the saddle between them wasn't located. They can differ in conformation or in bonding.", "A separate search over sites and conformers found no product of this equation alone that lies more than 0.05 eV below this path's.", "No rate is given, since the barrier or the vibrations that were calculated don't support one."], "states": {"about": "All of these are r²SCAN+rVV10's, unless a key names another method. An atom's number is its place in the cell, and a bonded neighbour is any atom within about 1.3 times the sum of the covalent radii, which at a saddle can be a mere contact. Energies count from the surface before the step, with any arriving gas far away. An imaginary wavenumber is from DFT's curvature along a direction that the optimiser's model gave, so its size is a lower limit. Bader's charges are left out where their basins were doubtful, and on a slab with covalent bonds between like atoms, where their signs can mislead. Löwdin's are on another scale, and are too positive by the electrons that their orbitals miss, as their mean shows. Atoms' moments are Hirshfeld's. A slab's gap and edges are those of the whole thin slab at its k-points, surface states and underside included, so they aren't the material's own. Those points omit Γ, so they can overstate even the slab's gap, and serve only to compare states. Where a molecule has no bound empty level, its LUMO is a state of its box. The dipole is the whole cell's, and is positive where its positive end is on top.", "in_order": [{"state": "the surface before the step", "is": "a minimum", "energy_eV": 0.0, "lengths_Å": {"In49–As43": 2.64, "In49–As55": 2.76, "In49–As59": 2.6}, "bonded_neighbours_Å": {"As43": "In28 2.61, In49 2.64, In39 2.64, In37 2.65", "In49": "Cl61 2.38, As59 2.60, As43 2.64, As55 2.76", "As55": "Cl62 2.22, In51 2.65, In40 2.66, In49 2.76", "As59": "In53 2.59, In49 2.60, In38 2.64"}, "loewdin_charges_e": {"As43": -0.26, "In49": 0.46, "As55": 0.12, "As59": -0.26, "mean of all atoms": 0.03}, "gap_eV": {"r²SCAN+rVV10": 1.73, "HSE06-D3(BJ)": 2.05}, "band_edges_from_the_vacuum_eV": {"r²SCAN+rVV10": {"highest_filled": -5.84, "lowest_empty": -4.12}, "HSE06-D3(BJ)": {"highest_filled": -6.0, "lowest_empty": -3.96}}, "dipole_e_Å": -0.39}, {"state": "the path's start", "is": "a minimum", "energy_eV": 0.0, "lengths_Å": {"In49–As43": 2.64, "In49–As55": 2.76, "In49–As59": 2.6}}, {"state": "saddle 1", "is": "a saddle", "energy_eV": 0.49, "lengths_Å": {"In49–As43": 2.56, "In49–As55": 3.63, "In49–As59": 2.54}, "imaginary_wavenumber_per_cm": 21, "bonded_neighbours_Å": {"As43": "In49 2.56, In28 2.62, In37 2.65, In39 2.66", "In49": "Cl61 2.40, As59 2.54, As43 2.56", "As55": "Cl62 2.31, In51 2.64, In40 2.72", "As59": "In49 2.54, In53 2.62, In38 2.68"}, "loewdin_charges_e": {"As43": -0.26, "In49": 0.52, "As55": 0.1, "As59": -0.24, "mean of all atoms": 0.02}, "gap_eV": {"r²SCAN+rVV10": 1.64, "HSE06-D3(BJ)": 2.0}, "dipole_e_Å": -0.24, "other_bonds_since_the_reactants": "In52–Cl62 formed"}, {"state": "intermediate 1", "is": "a minimum", "energy_eV": 0.48, "lengths_Å": {"In49–As43": 2.55, "In49–As55": 3.71, "In49–As59": 2.54}, "other_bonds_since_the_reactants": "In52–Cl62 formed"}, {"state": "saddle 2", "is": "a saddle", "energy_eV": 2.03, "lengths_Å": {"In49–As43": 2.77, "In49–As55": 4.68, "In49–As59": 2.83}, "imaginary_wavenumber_per_cm": 70, "bonded_neighbours_Å": {"As43": "In37 2.62, In28 2.64, In39 2.68, In49 2.77", "In49": "Cl61 2.58, As43 2.77, As59 2.83", "As55": "Cl62 2.45, Cl61 2.75, In51 2.65, In40 2.72", "As59": "In53 2.60, In38 2.68, In49 2.83"}, "loewdin_charges_e": {"As43": -0.2, "In49": 0.33, "As55": 0.11, "As59": -0.17, "mean of all atoms": 0.02}, "moments_muB": {"cell": 0.0, "As59": -0.47, "In49": 0.25}, "gap_eV": {"r²SCAN+rVV10": 0.42, "HSE06-D3(BJ)": 0.63}, "dipole_e_Å": -0.13, "other_bonds_since_the_reactants": "In52–Cl62 and As55–Cl61 formed"}, {"state": "intermediate 2", "is": "a minimum", "energy_eV": 1.45, "lengths_Å": {"In49–As43": 3.26, "In49–As55": 5.06, "In49–As59": 3.33}, "other_bonds_since_the_reactants": "As43–As59, In49–As56, In49–As60, In52–Cl62 and As55–Cl61 formed, and In49–Cl61 and As55–Cl62 parted"}, {"state": "intermediate 3", "is": "a minimum", "energy_eV": 1.79, "lengths_Å": {"In49–As43": 4.0, "In49–As55": 5.2, "In49–As59": 3.02}, "other_bonds_since_the_reactants": "In38–In53, As43–As59, In49–In53, In49–As60 and As55–As59 formed, and In53–As59 parted"}, {"state": "saddle 3", "is": "a saddle", "energy_eV": 1.91, "lengths_Å": {"In49–As43": 4.22, "In49–As55": 5.63, "In49–As59": 3.47}, "imaginary_wavenumber_per_cm": 57, "bonded_neighbours_Å": {"As43": "As59 2.49, In28 2.62, In37 2.69, In39 2.74", "In49": "Cl61 2.39, As60 2.89, In53 2.93", "As55": "Cl62 2.22, In40 2.69, In51 2.75, As59 2.70", "As59": "As43 2.49, As55 2.70, In38 2.81"}, "loewdin_charges_e": {"As43": -0.12, "In49": 0.41, "As55": 0.18, "As59": 0.01, "mean of all atoms": 0.02}, "gap_eV": {"r²SCAN+rVV10": 0.94, "HSE06-D3(BJ)": 1.17}, "dipole_e_Å": -0.33, "other_bonds_since_the_reactants": "In49–In53 and In49–As60 formed, and In53–As59 parted"}, {"state": "the path's end", "is": "a minimum", "energy_eV": 1.49, "lengths_Å": {"In49–As43": 4.31, "In49–As55": 6.64, "In49–As59": 3.6}, "bonded_neighbours_Å": {"As43": "As59 2.55, In28 2.63, In37 2.67, In39 2.83", "In49": "Cl61 2.38, As60 2.81, In53 2.90", "As55": "Cl62 2.27, In51 2.64, In40 2.67", "As59": "As43 2.55, In38 2.74, In53 2.77"}, "loewdin_charges_e": {"As43": -0.13, "In49": 0.44, "As55": 0.09, "As59": -0.12, "mean of all atoms": 0.02}, "gap_eV": {"r²SCAN+rVV10": 1.23, "HSE06-D3(BJ)": 1.56}, "dipole_e_Å": -0.38, "other_bonds_since_the_reactants": "As43–As59, In49–In53 and In49–As60 formed"}, {"state": "the surface after the step", "is": "a minimum", "bonded_neighbours_Å": {"As43": "As59 2.56, In28 2.63, In37 2.67, In39 2.85", "As55": "Cl62 2.26, In51 2.64, In40 2.67", "As59": "As43 2.56, In53 2.67, In38 2.77"}, "loewdin_charges_e": {"As43": -0.13, "As55": 0.08, "As59": -0.11, "mean of all atoms": 0.03}, "gap_eV": {"r²SCAN+rVV10": 1.28, "HSE06-D3(BJ)": 1.63}, "band_edges_from_the_vacuum_eV": {"r²SCAN+rVV10": {"highest_filled": -5.53, "lowest_empty": -4.25}, "HSE06-D3(BJ)": {"highest_filled": -5.68, "lowest_empty": -4.05}}, "dipole_e_Å": -0.1, "other_bonds_since_the_reactants": "As43–As59 formed"}, {"state": "the leaving gas", "is": "a molecule of InCl", "bonded_neighbours_Å": {"In49": "Cl61 2.41"}, "loewdin_charges_e": {"In49": 0.46, "mean of all atoms": 0.03}, "homo_lumo_gap_eV": {"r²SCAN+rVV10": 4.3, "HSE06-D3(BJ)": 4.72}}]}, "structures": {"about": "Positions in Å of the reacting groups and the atoms that hold them, with the vacuum along +z. The minima and saddles are r²SCAN+rVV10's. The slab is periodic in its plane, so two bonded atoms may be printed a cell apart.", "the path's start": "In28 4.27 12.15 10.57; In37 2.18 9.08 12.82; In38 2.17 15.12 12.82; In39 6.41 9.08 12.85; In40 6.43 15.23 12.59; As43 4.30 10.67 12.73; In49 3.99 12.20 14.86; In51 8.82 12.51 14.40; In53 0.01 12.60 14.45; As55 6.39 13.54 14.66; As59 2.10 13.95 15.19; As60 2.14 7.80 15.15; Cl61 4.29 10.72 16.70; Cl62 6.57 15.09 16.24", "saddle 1": "In28 4.28 12.19 10.53; In37 2.12 9.01 12.74; In38 2.20 15.15 12.79; In39 6.47 9.08 12.92; In40 6.51 15.17 12.76; As43 4.28 10.54 12.57; In49 3.84 12.09 14.57; In51 8.78 12.73 14.50; In53 0.03 12.59 14.37; As55 6.71 14.18 15.28; As59 2.16 13.90 15.16; As60 2.14 7.81 15.10; Cl61 5.48 11.34 16.15; Cl62 7.85 16.04 16.03", "saddle 2": "In28 4.29 12.18 10.58; In37 2.12 9.00 12.62; In38 2.26 15.20 12.72; In39 6.40 9.17 12.89; In40 6.56 15.13 12.85; As43 4.16 10.64 12.71; In49 3.81 10.77 15.46; In51 8.89 12.72 14.52; In53 0.14 12.48 14.23; As55 6.92 14.25 15.40; As59 2.66 13.11 14.37; As60 2.17 7.86 15.03; Cl61 6.22 11.62 15.78; Cl62 8.15 16.27 16.08", "saddle 3": "In28 4.28 12.21 10.50; In37 2.10 9.16 12.62; In38 2.31 14.66 12.96; In39 6.39 9.24 12.88; In40 6.45 15.22 12.71; As43 4.18 10.86 12.74; In49 1.74 10.46 16.16; In51 8.97 12.55 14.53; In53 0.42 12.49 14.52; As55 6.34 13.34 14.63; As59 3.73 12.68 14.37; As60 2.11 7.85 14.95; Cl61 3.60 10.28 17.64; Cl62 6.15 14.81 16.28", "the path's end": "In28 4.25 12.16 10.55; In37 2.08 9.10 12.59; In38 2.43 14.85 12.79; In39 6.31 9.33 13.00; In40 6.61 15.16 12.75; As43 3.99 10.94 12.87; In49 1.51 10.11 16.29; In51 9.07 12.70 14.48; In53 0.37 12.15 14.56; As55 6.82 13.93 15.12; As59 3.08 12.75 14.42; As60 2.08 7.72 14.91; Cl61 3.30 10.02 17.85; Cl62 7.72 15.76 16.09"}, "notes_on_the_results": {"doubts": ["In49–As43 parted between intermediate 2 and intermediate 3, where no saddle was located, so the saddles given are those of other parts of the step.", "By intermediate 2, As55–Cl62 parted too. The equation doesn't show that, and the energies include it."]}, "run_times": ["search for the lowest product with the learned potential PET-MAD and D3(BJ), 2 runs (62 atoms): 68 to 120 s each on 16 vCPUs (Intel Xeon).", "r²SCAN+rVV10 relaxation, with the learned potential PET-MAD choosing the steps, 7 runs (60 to 62 atoms): 55 to 199 s each on 16 vCPUs (AMD EPYC, Intel Xeon).", "r²SCAN+rVV10 single point, with a search for lower electronic states, 16 runs (60 to 62 atoms): 123 to 675 s each on 16 vCPUs (AMD EPYC, Intel Xeon, Intel Xeon 6975P-C).", "r²SCAN+rVV10 relaxation of a molecule in the DFT code, with the learned potential PET-MAD choosing the steps, 2 runs (2 atoms): 10 to 15 s each on 8 vCPUs (AMD EPYC).", "r²SCAN+rVV10 single point of a molecule in the DFT code, with a search for lower electronic states, 2 runs (2 atoms): 13 to 34 s each on 8 vCPUs (AMD EPYC, Intel Xeon).", "relaxations with the learned potential PET-MAD and D3(BJ) (62 atoms): 44 s on 8 vCPUs (Intel Xeon).", "search for the step's paths with the learned potential PET-MAD and D3(BJ) (62 atoms): 1,425 s on 16 vCPUs (Intel Xeon).", "starts for a second search with the learned potential PET-MAD and D3(BJ) (62 atoms): 64 s on 8 vCPUs (Intel Xeon).", "searches for saddles and their ends with a learned potential, and not DFT (62 atoms): 32 s on one shared H100.", "single points on a second search's paths with the learned potential PET-MAD and D3(BJ) (62 atoms): 32 s on 4 vCPUs (AMD EPYC).", "r²SCAN+rVV10 search for saddles and their ends in the DFT code, with the learned potential PET-MAD choosing the steps (62 atoms): 14,704 s on 16 vCPUs (Intel Xeon).", "first guesses at the step's saddles with the learned potential PET-MAD and D3(BJ) (62 atoms): 72 s on 16 vCPUs (Intel Xeon).", "relaxations with a learned potential, and not DFT (60 atoms): 11 s on one shared H100.", "checks of the proposed structures with the learned potential PET-MAD and D3(BJ) (62 atoms): 26 s on 8 vCPUs (Intel Xeon).", "rev-vdW-DF2 single point of a molecule in the DFT code, with a search for lower electronic states (2 atoms): 21 s on 8 vCPUs (Intel Xeon).", "RPBE single point of a molecule in the DFT code, with a search for lower electronic states (2 atoms): 12 s on 8 vCPUs (Intel Xeon).", "HSE06-D3(BJ) single point of a molecule in the DFT code, with a search for lower electronic states (2 atoms): 21 s on 8 vCPUs (Intel Xeon).", "rev-vdW-DF2 single point, with a search for lower electronic states (62 atoms): 147 s on 16 vCPUs (Intel Xeon).", "RPBE single point, with a search for lower electronic states (62 atoms): 90 s on 16 vCPUs (Intel Xeon).", "HSE06-D3(BJ) single point, with a search for lower electronic states (62 atoms): 22 s on one H100.", "rev-vdW-DF2 single points on 5 structures in the DFT code, with a search for lower electronic states (62 atoms): 545 s on 16 vCPUs (Intel Xeon).", "RPBE single points on 5 structures in the DFT code, with a search for lower electronic states (62 atoms): 773 s on 16 vCPUs (Intel Xeon).", "HSE06-D3(BJ) single points on 5 structures in the DFT code, with a search for lower electronic states (62 atoms): 110 s on one H100.", "r²SCAN+rVV10 force constants by finite differences in the DFT code, 6 runs (60 to 62 atoms): 1,396 to 3,505 s each on 16 vCPUs (AMD EPYC, Intel Xeon).", "r²SCAN+rVV10 force constants by finite differences in the DFT code (2 atoms): 50 s on 8 vCPUs (Intel Xeon)."]}